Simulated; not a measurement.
{"formula": "C13H10ClFO3S2", "space_group": "P-1", "property": "effective masses", "method": {"name": "r²SCAN+rVV10 without spin–orbit coupling or phonons, as the bare bands' conductivity masses, averaged over each edge's carriers at 300 K", "program": "The DFT code and BoltzTraP2 26.3.1"}, "notes": ["A carrier's mass is the harmonic mean over directions.", "The distance to the next band is the least at one k-point, among the states within 0.1 eV of the edge.", "A density-of-states mass gives the effective density of states at 300 K, and can lie under the conductivity mass where a band isn't parabolic.", "Coordinates of k are in the reciprocal axes of the conventional cell.", "The remaining notes are on the crystal's structure and ground state.", "In a crystal of molecules, the gap in r²SCAN+rVV10 was typically 35 to 45% narrower than by G₀W₀ in our tests."], "structure": {"cell": {"a": 7.49, "b": 9.217, "c": 9.953, "alpha": 87.32, "beta": 81.94, "gamma": 72.06}, "sites": [["C", "2i", 0.0243, 0.0502, 0.1745], ["C", "2i", 0.068, 0.7179, 0.0116], ["C", "2i", 0.0636, 0.4456, 0.7856], ["C", "2i", 0.1226, 0.2111, 0.0036], ["C", "2i", 0.1657, 0.878, 0.8397], ["C", "2i", 0.1674, 0.0931, 0.0987], ["C", "2i", 0.2099, 0.3336, 0.351], ["C", "2i", 0.2127, 0.7612, 0.9326], ["C", "2i", 0.2242, 0.2029, 0.4525], ["C", "2i", 0.2407, 0.358, 0.8111], ["C", "2i", 0.2805, 0.2521, 0.9226], ["C", "2i", 0.3291, 0.7332, 0.4363], ["C", "2i", 0.4099, 0.3794, 0.7236], ["H", "2i", 0.1442, 0.2426, 0.5513], ["H", "2i", 0.1717, 0.1158, 0.4161], ["H", "2i", 0.2674, 0.4192, 0.3841], ["H", "2i", 0.2356, 0.6918, 0.3844], ["H", "2i", 0.2834, 0.2917, 0.2511], ["H", "2i", 0.3146, 0.0332, 0.1081], ["H", "2i", 0.2562, 0.8468, 0.4762], ["H", "2i", 0.3597, 0.7087, 0.946], ["H", "2i", 0.3715, 0.1504, 0.4682], ["H", "2i", 0.3816, 0.6547, 0.5173], ["O", "2i", 0.4438, 0.198, 0.9507], ["O", "2i", 0.4457, 0.4994, 0.7089], ["O", "2i", 0.5137, 0.2514, 0.659], ["S", "2i", 0.0415, 0.584, 0.6587], ["S", "2i", 0.1445, 0.5716, 0.1274], ["Cl", "2i", 0.337, 0.9404, 0.7439], ["F", "2i", 0.0662, 0.9356, 0.2643]], "relaxed_in": "r²SCAN+rVV10", "starting_structure": "a measured one from the Crystallography Open Database"}, "values": {"electron_mass_mₑ": 4.7, "electron_masses_by_direction_mₑ": {"at 15° from [1−10]": 3.0, "at 18° from c": 5.0, "at 23° from [110]": 9.5}, "electron_density_of_states_mass_mₑ": 3.8, "effective_density_of_conduction_states_at_300_K_per_cm3": 1.8e+20, "conduction_bottom_at": "zone-boundary point k = (0.5, 0.5, 0)", "distance_to_the_next_conduction_band_eV": 0.28, "hole_mass_mₑ": 10, "hole_masses_by_direction_mₑ": {"at 4° from b": 4.4, "at 17° from a": 27, "at 10° from the normal to the ab plane": 35}, "hole_density_of_states_mass_mₑ": 8.4, "effective_density_of_valence_states_at_300_K_per_cm3": 6.1e+20, "valence_top_at": "zone-boundary point k = (0.5, 0, 0.5)", "distance_to_the_next_valence_band_eV": 0.12}, "ground_state": {"method": "r²SCAN+rVV10", "program": "dft", "energy_above_hull_meV_per_atom": 258, "magnetic_order": "none"}, "notes_on_the_results": {"notes": ["The remaining notes are on the crystal's structure and ground state.", "Its volume ends 7% smaller than in the measured structure from which it began. The calculation leaves out thermal and zero-point expansion."], "on_the_method": {"known_error": "We have no test on crystals of molecules or on bands as narrow as its electrons' and holes', whose masses depend strongly on the functional, and whose real carriers often hop as small polarons."}}, "run_times": {"this_property": ["r²SCAN+rVV10 single point with band energies, 4 runs (60 atoms, 18 k-points): from 28 s (bands at 46 k-points) to 81 s (bands at 320 k-points) on 16 vCPUs, summing to 3.4 min.", "BoltzTraP2, band interpolation and Boltzmann transport (60 atoms, 7 bands, 302 irreducible k-points): 3 s on 4 vCPUs (Intel Xeon).", "Together these used 55 vCPU-minutes."]}}